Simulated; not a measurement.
{"material": "amorphous Ge₂₆Te₄₀Se₃₄", "family": "selector and phase-change alloys", "design": {"base": "Te", "second": "Ge", "second_percent": 26, "third": "Se", "third_percent": 34, "fourth": null, "fourth_percent": 0}, "nominal_atomic_percent": {"Ge": 26.0, "Se": 34.0, "Te": 40.0}, "method": "One cell of this glass, which learned potentials quenched from the melt and DFT then relaxed. One cell's values scatter about the glass's. The melts were cooled under a load, which was chosen to bring six trial glasses near their measured densities. So fast a quench leaves more disorder than a real glass has, and the composition may really crystallise or unmix. VASP then calculated the cells in r²SCAN+rVV10 at one k-point, without spin. A cell counts as relaxed if no force is over 0.15 eV/Å. A learned potential proposes how the ions follow a strain or a field, and directions in which it slides are pinned. That can leave one cell's modulus a fifth too high. The moduli are Voigt's averages, an upper bound. Neighbours are counted within 0.4 Å of the sum of their covalent radii but not across four-membered rings, and their means are over the atoms. The mean bond length averages each kind of bond's median. The formation energy is from the elements' crystals and molecules, whose runs had their own cutoff and k-meshes, with no correction. The electrons' responses are plain r²SCAN's. The spectrum is of independent electrons on a finer mesh, with the empty bands raised by HSE06's shift. Tauc's line is fitted where α is 100,000 to 400,000 per cm. The index is at 1550 nm, from that spectrum alone. The index leaves out the defects' absorption, below the Tauc gap or under 0.25 eV in r²SCAN. A nearly gapless cell's index can be a fifth from the others'.", "check_against_measurements": {"summary": "Against measurements on chalcogenide films and glasses, this method's mean error, and its root-mean-square error in a change, were: density 3% low and 4% (32 cases, and 1 with no value); Young's modulus 14% low and 20% (32 cases); index 7% high and 11% (18 cases); dielectric constant κ 4% high and 24% (8 cases, and 2 with no value); Tauc gap 22% low and 29% (27 cases). Over amorphous materials of all sorts, they were 1% high and 2% for 50 bond lengths, and 1% high and 13% for 53 coordination numbers. Between like materials the Tauc gap did no better than predicting no change. There were too few cases to judge dielectric constant κ. No formation energy or thermal conductivity was compared.", "properties": {"density": {"bar": "met", "least_change_taken_as_resolved": "10%"}, "Young's modulus": {"bar": "missed, with an error in a change of 20%, against a bar of 13% and 44% for predicting no change", "least_change_taken_as_resolved": "22%"}, "refractive index": {"bar": "missed, with an error in a change of 11%, against a bar of 3.5% and 22% for predicting no change", "least_change_taken_as_resolved": "13%"}, "mean bond length": {"bar": "missed, with an error in a change of 2.7% among films, against a bar of 2% and 22% for predicting no change", "least_change_taken_as_resolved": "4%"}, "mean coordination number": {"bar": "missed, with an error in a change of 13% (15% among films), against a bar of 10% and 69% for predicting no change", "least_change_taken_as_resolved": "17%"}}, "failed": {"Tauc gap, between like materials": "an error in a change of 29%, against a bar of 9% and 24% for predicting no change"}}, "atoms_in_the_cell": {"Ge": 26, "Se": 34, "Te": 40}, "density_g_per_cm3": 4.685, "youngs_modulus_gpa": 16.465, "mean_coordination": 2.6, "mean_bond_length_angstrom": 2.537, "formation_energy_ev_per_atom": -0.07, "refractive_index": 3.122, "tauc_gap_ev": 1.042, "bulk_modulus_gpa": 12.198, "shear_modulus_gpa": 6.457, "hse06_gap_between_levels_at_gamma_ev": 1.188, "failures": ["It gave no response to a field. The electrons didn't reach self-consistency."], "structure_from_the_learned_potential": {"cubic_cell_side_angstrom": 14.914, "positions_angstrom": {"Ge": [[13.042, 2.41, 1.948], [13.214, 12.778, 6.707], [13.051, 8.364, 12.791], [3.498, 2.011, 8.327], [11.433, 14.16, 9.639], [2.922, 7.671, 2.215], [12.711, 9.276, 6.431], [1.156, 9.77, 14.537], [6.99, 1.044, 6.672], [7.425, 5.295, 9.217], [4.367, 5.956, 14.178], [4.944, 13.056, 7.025], [9.226, 2.25, 9.433], [14.199, 6.525, 6.098], [7.141, 1.458, 2.807], [4.871, 1.494, 0.062], [12.809, 10.675, 9.756], [12.371, 2.635, 11.015], [7.593, 8.602, 9.249], [14.56, 14.84, 3.84], [3.195, 14.393, 12.624], [3.391, 14.715, 9.595], [0.225, 4.396, 8.85], [2.916, 13.025, 4.018], [4.246, 10.398, 4.387], [3.382, 5.401, 10.147]], "Se": [[7.22, 3.175, 10.283], [13.269, 0.671, 10.001], [13.223, 4.93, 7.558], [1.543, 6.357, 8.952], [11.085, 13.638, 7.357], [4.483, 8.068, 3.99], [6.622, 14.243, 8.265], [3.388, 12.505, 8.723], [11.566, 12.223, 11.09], [14.261, 9.157, 10.924], [1.626, 14.351, 2.595], [3.821, 14.569, 5.569], [1.477, 14.561, 11.028], [4.61, 12.026, 2.685], [11.803, 6.447, 12.213], [4.796, 1.705, 2.404], [8.448, 6.868, 10.658], [5.236, 2.701, 6.761], [3.713, 12.166, 13.397], [0.733, 7.627, 3.084], [3.411, 5.477, 1.402], [3.557, 3.09, 10.464], [14.606, 2.302, 3.729], [2.047, 11.06, 5.026], [10.973, 3.836, 9.521], [9.38, 0.113, 10.5], [5.067, 0.097, 11.296], [2.649, 1.013, 14.342], [14.886, 14.341, 6.129], [12.702, 11.199, 5.032], [14.878, 8.575, 7.115], [11.279, 9.463, 8.383], [9.115, 2.071, 7.079], [3.296, 9.293, 0.561]], "Te": [[8.442, 10.874, 12.653], [9.372, 12.113, 1.746], [11.44, 9.951, 14.086], [1.279, 2.687, 7.175], [6.427, 14.445, 14.315], [6.068, 10.883, 6.186], [5.165, 8.978, 10.094], [7.467, 3.815, 3.845], [8.748, 5.323, 6.98], [11.001, 1.19, 3.122], [2.578, 6.455, 12.371], [6.265, 7.735, 14.029], [7.312, 11.012, 0.281], [8.514, 11.026, 9.346], [12.475, 13.664, 2.791], [11.791, 0.135, 13.881], [13.119, 4.962, 1.551], [13.37, 12.087, 13.8], [10.91, 2.653, 13.155], [14.874, 11.531, 1.09], [8.048, 8.021, 6.75], [14.803, 7.509, 14.463], [14.139, 1.043, 0.001], [12.056, 7.336, 4.856], [6.222, 11.548, 10.989], [14.582, 3.92, 11.344], [10.18, 4.069, 3.953], [10.398, 5.665, 1.405], [7.295, 6.587, 1.418], [10.164, 9.56, 2.713], [5.1, 6.264, 8.422], [7.585, 14.556, 4.572], [7.638, 8.79, 3.327], [7.961, 4.143, 14.642], [9.978, 7.225, 13.806], [1.184, 5.578, 4.614], [14.727, 11.915, 8.602], [5.523, 3.628, 13.487], [1.888, 10.777, 12.201], [8.617, 0.493, 0.842]]}}, "structure_relaxed_by_dft": {"cubic_cell_side_angstrom": 15.081, "positions_angstrom": {"Ge": [[13.156, 2.459, 2.024], [13.415, 12.953, 6.769], [13.077, 8.581, 12.963], [3.595, 2.009, 8.488], [11.588, 14.309, 9.722], [2.914, 7.793, 2.206], [12.94, 9.439, 6.494], [1.145, 9.957, 14.742], [7.042, 1.069, 6.728], [7.547, 5.301, 9.336], [4.412, 5.97, 14.39], [4.975, 13.222, 7.014], [9.359, 2.246, 9.496], [14.442, 6.656, 6.18], [7.226, 1.489, 2.859], [4.941, 1.469, 0.06], [12.915, 10.846, 9.843], [12.506, 2.625, 11.092], [7.703, 8.643, 9.324], [14.718, 15.023, 3.897], [3.329, 14.48, 12.732], [3.538, 14.858, 9.688], [0.283, 4.409, 8.962], [2.92, 13.228, 3.996], [4.229, 10.568, 4.345], [3.444, 5.401, 10.325]], "Se": [[7.388, 3.182, 10.44], [13.438, 0.623, 10.173], [13.509, 4.994, 7.594], [1.593, 6.376, 9.139], [11.276, 13.791, 7.425], [4.457, 8.221, 3.999], [6.641, 14.401, 8.288], [3.437, 12.681, 8.736], [11.664, 12.379, 11.182], [14.311, 9.347, 11.079], [1.625, 14.608, 2.624], [3.857, 14.758, 5.57], [1.61, 14.663, 11.126], [4.599, 12.211, 2.646], [11.809, 6.68, 12.359], [4.876, 1.696, 2.399], [8.595, 6.915, 10.732], [5.299, 2.724, 6.904], [3.856, 12.232, 13.45], [0.708, 7.713, 3.053], [3.442, 5.567, 1.456], [3.615, 3.08, 10.646], [14.705, 2.325, 3.827], [2.039, 11.262, 5.007], [11.164, 3.772, 9.494], [9.518, 0.1, 10.541], [5.207, 0.056, 11.411], [2.742, 0.914, 14.469], [0.04, 14.477, 6.169], [12.933, 11.364, 5.085], [0.008, 8.706, 7.226], [11.454, 9.632, 8.398], [9.187, 2.055, 7.143], [3.305, 9.384, 0.526]], "Te": [[8.545, 11.022, 12.787], [9.379, 12.247, 1.91], [11.498, 10.168, 14.29], [1.375, 2.686, 7.336], [6.584, 14.7, 14.463], [6.066, 11.03, 6.146], [5.259, 9.011, 10.159], [7.537, 3.822, 3.999], [8.826, 5.315, 7.063], [11.097, 1.23, 3.193], [2.623, 6.458, 12.555], [6.336, 7.713, 14.249], [7.529, 10.943, 0.291], [8.546, 11.11, 9.346], [12.636, 13.857, 2.851], [11.889, 0.21, 14.014], [13.171, 5.046, 1.766], [13.492, 12.229, 14.003], [10.989, 2.686, 13.206], [14.963, 11.653, 1.152], [7.926, 7.953, 6.808], [14.936, 7.708, 14.546], [14.223, 1.101, 0.029], [12.291, 7.472, 4.926], [6.358, 11.651, 11.012], [14.707, 3.946, 11.433], [10.268, 4.121, 4.005], [10.455, 5.747, 1.422], [7.355, 6.589, 1.527], [10.219, 9.698, 2.859], [5.176, 6.315, 8.608], [7.65, 14.741, 4.63], [7.652, 8.88, 3.321], [8.025, 4.087, 14.914], [9.978, 7.324, 13.992], [1.185, 5.706, 4.609], [14.862, 12.065, 8.704], [5.609, 3.625, 13.682], [1.892, 10.931, 12.402], [8.787, 0.515, 0.961]]}}, "run_times": ["melt and quench on a learned NEP in LAMMPS, and an anneal on PET-MAD-S 1.6, 6 runs (100 atoms): 653 to 750 s each on 4 vCPUs (Intel Xeon).", "r²SCAN+rVV10 relaxation in VASP, 6 runs (100 atoms): 581 to 1,576 s each on 16 vCPUs (AMD EPYC, Intel Xeon).", "r²SCAN response to a field in VASP, 2 runs (100 atoms): 2,668 to 3,397 s each on 16 vCPUs (AMD EPYC).", "r²SCAN+rVV10 force constants in VASP, 2 runs (100 atoms): 754 to 819 s each on 16 vCPUs (AMD EPYC).", "r²SCAN+rVV10 elastic constants in VASP, 6 runs (100 atoms): 766 to 2,098 s each on 16 vCPUs (AMD EPYC, Intel Xeon).", "HSE06 levels in VASP, 4 runs (100 atoms): 221 to 1,354 s each on 16 vCPUs (AMD EPYC).", "r²SCAN optical spectrum in VASP, 4 runs (100 atoms): 462 to 863 s each on 16 vCPUs (AMD EPYC, Intel Xeon).", "r²SCAN response to a field in VASP, with no result, 2 runs: 526 to 8,343 s each on 16 vCPUs (AMD EPYC)."]}